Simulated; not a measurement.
{"formula": "CsLi2(OH)3", "space_group": "P2_1/m", "property": "band gap", "method": {"name": "HSE06, without phonons or spin–orbit coupling, but for the values that name the coupling", "program": "dft"}, "caution": "The crystal's structure or ground state is in some doubt; see the notes after the results.", "structure": {"cell": {"a": 6.353, "b": 5.291, "c": 6.32, "beta": 106.17}, "sites": [["Cs", "2e", 0.2253, 0.25, 0.3436], ["Li", "4f", 0.3155, 0.5036, 0.8497], ["O", "2e", 0.0906, 0.25, 0.8163], ["O", "2e", 0.5705, 0.25, 0.9022], ["O", "2e", 0.712, 0.25, 0.3818], ["H", "2e", -0.0314, 0.25, 0.878], ["H", "2e", 0.6157, 0.25, 0.7692], ["H", "2e", 0.8409, 0.25, 0.5067]], "relaxed_in": "r²SCAN", "starting_structure": "a measured one from the Crystallography Open Database"}, "values": {"band_gap_eV": 6.15, "gap_type": "direct", "valence_top_at": "Γ", "conduction_bottom_at": "Γ", "least_direct_gap_eV": 6.15, "band_gap_with_spin_orbit_eV": 6.14}, "ground_state": {"method": "r²SCAN", "program": "dft", "energy_above_hull_meV_per_atom": 0, "band_gap_eV": 5.12, "magnetic_order": "none"}, "notes_on_the_results": {"notes": ["The gap with spin–orbit coupling is HSE06's, less the 0.01 eV that the coupling takes from the gap in r²SCAN on this structure.", "The remaining notes are on the crystal's structure and ground state.", "Learned potentials relaxed some other structures of this formula and put them higher, and DFT didn't calculate them, so one may still be lower."], "on_the_method": {"known_error": "In our tests on 19 crystals other than halides to which it gave over 6 eV, HSE06 missed the measured gap, mostly an edge of absorption, by 0.65 eV on average, and was usually too narrow."}}, "run_times": {"this_property": ["HSE06 single point with band energies (18 atoms, 24 k-points, bands at 5 k-points): 11 s on 16 vCPUs (AMD EPYC).", "r²SCAN+SOC single point with band energies (18 atoms, 54 k-points, with a search for the band edges over many further k-points): 10 s on 16 vCPUs (AMD EPYC).", "Together these used 5.6 vCPU-minutes.", "Of these, the runs added for a study of the band edges with spin–orbit coupling (methods run: r²SCAN+SOC) used 2.7 vCPU-minutes.", "A calculation may also rest on runs that weren't added for it."]}}